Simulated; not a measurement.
{"material": "amorphous In₃₅Si₃₀Sn₁₈Ga₁₇ oxide", "family": "amorphous oxide semiconductors", "design": {"base": "In", "second": "Si", "second_percent": 30, "third": "Sn", "third_percent": 18, "fourth": "Ga", "fourth_percent": 17}, "nominal_atomic_percent": {"Ga": 6.2, "In": 12.77, "O": 63.5, "Si": 10.95, "Sn": 6.57}, "method": "One cell of this glass, which learned potentials quenched from the melt and DFT then relaxed. One cell's values scatter about the glass's. Springs kept the hot anions from pairing. So fast a quench leaves more disorder than a real glass has, and the composition may really crystallise or unmix. VASP then calculated the cells in r²SCAN+rVV10 at one k-point, without spin. A cell counts as relaxed if no force is over 0.15 eV/Å. A learned potential proposes how the ions follow a strain or a field, and directions in which it slides are pinned. That can leave one cell's modulus a fifth too high. The moduli are Voigt's averages, an upper bound. Neighbours are counted within 1.32 times the cation's usual distance to its three nearest anions, and their means are over the cations. The mean bond length averages each kind of bond's median. The formation energy is from the elements' crystals and molecules, whose runs had their own cutoff and k-meshes, with no correction. The electrons' responses are plain r²SCAN's. The spectrum is of independent electrons on a finer mesh, with the empty bands raised by HSE06's shift. Tauc's line is fitted where α is 30,000 to 200,000 per cm, and no gap is given where it ends well below the cells' lowest transitions. The index is at 633 nm, from ε∞ in a finite field, with that spectrum's dispersion.", "check_against_measurements": {"summary": "Against measurements on dense films and bulk glasses of oxides and oxynitrides, this method's mean error, and its root-mean-square error in a change, were: density 1% low and 5% (45 cases); Young's modulus 18% low and 21% (29 cases); index 1% high and 3% (34 cases); dielectric constant κ 3% low and 37% (76 cases); Tauc gap 13% low and 23% (31 cases, and 1 with no value). Over amorphous materials of all sorts, they were 1% high and 2% for 50 bond lengths, and 1% high and 13% for 53 coordination numbers. No formation energy or thermal conductivity was compared.", "properties": {"density": {"bar": "met", "least_change_taken_as_resolved": "12%"}, "Young's modulus": {"bar": "missed, with an error in a change of 21% (23% among films), against a bar of 11% and 64% for predicting no change", "least_change_taken_as_resolved": "26%"}, "refractive index": {"bar": "missed, with an error in a change of 4.1% among films, against a bar of 3.5% and 19% for predicting no change", "least_change_taken_as_resolved": "7%"}, "dielectric constant κ": {"bar": "missed, with an error in a change of 37% (45% among films), against a bar of 15% and 90% for predicting no change", "least_change_taken_as_resolved": "57%"}, "mean bond length": {"bar": "missed, with an error in a change of 2.7% among films, against a bar of 2% and 22% for predicting no change", "least_change_taken_as_resolved": "4%"}, "mean coordination number": {"bar": "missed, with an error in a change of 13% (15% among films), against a bar of 10% and 69% for predicting no change", "least_change_taken_as_resolved": "17%"}}}, "atoms_in_the_cell": {"Ga": 6, "In": 12, "O": 63, "Si": 11, "Sn": 7}, "density_g_per_cm3": 5.1, "youngs_modulus_gpa": 100.733, "mean_coordination": 5.028, "mean_bond_length_angstrom": 1.97, "formation_energy_ev_per_atom": -2.166, "static_dielectric_constant": 9.944, "refractive_index": 1.853, "bulk_modulus_gpa": 77.212, "shear_modulus_gpa": 39.27, "electronic_dielectric_constant": 3.326, "hse06_gap_between_levels_at_gamma_ev": 3.127, "failures": [], "structure_from_the_learned_potential": {"cubic_cell_side_angstrom": 10.899, "positions_angstrom": {"Ga": [[7.348, 8.448, 2.25], [0.727, 3.896, 9.732], [5.532, 2.71, 8.135], [10.227, 1.917, 0.241], [4.579, 10.455, 10.177], [0.643, 0.964, 5.889]], "In": [[10.128, 3.988, 5.121], [8.698, 0.677, 5.307], [2.839, 3.327, 6.088], [2.886, 10.394, 7.199], [6.234, 3.013, 4.608], [9.525, 8.738, 10.82], [5.689, 8.673, 4.868], [1.994, 8.459, 9.608], [6.326, 5.548, 2.235], [1.766, 3.513, 3.041], [7.158, 0.383, 2.146], [2.989, 6.071, 1.208]], "O": [[9.114, 7.99, 2.866], [8.871, 3.839, 8.056], [7.208, 1.879, 8.648], [6.526, 1.353, 0.313], [10.755, 0.433, 4.342], [10.811, 7.107, 7.321], [2.231, 1.372, 6.603], [1.996, 7.993, 0.802], [7.386, 6.003, 8.08], [5.275, 3.523, 9.875], [9.579, 8.68, 5.427], [0.637, 4.539, 8.007], [8.189, 4.487, 2.07], [1.917, 6.487, 9.089], [4.276, 6.977, 5.341], [7.898, 9.619, 0.896], [6.522, 3.733, 6.79], [10.1, 5.765, 3.878], [6.051, 9.568, 3.016], [2.208, 5.954, 6.564], [8.524, 5.249, 5.854], [8.901, 1.809, 1.621], [2.509, 10.42, 1.726], [0.063, 9.182, 9.362], [6.236, 10.491, 9.426], [3.011, 10.204, 9.276], [6.641, 0.992, 5.445], [8.354, 2.778, 4.162], [10.025, 2.145, 6.304], [1.216, 8.717, 3.361], [3.798, 3.532, 7.837], [8.872, 0.734, 10.038], [4.729, 8.967, 0.316], [9.892, 6.764, 0.4], [4.7, 4.481, 1.488], [10.857, 9.7, 1.424], [3.102, 8.328, 7.372], [4.543, 6.118, 7.808], [10.408, 3.91, 0.244], [5.715, 4.959, 4.2], [1.016, 1.528, 0.869], [6.109, 2.198, 2.619], [1.352, 5.294, 2.103], [0.805, 10.141, 6.751], [4.234, 6.634, 2.823], [6.131, 7.862, 9.24], [4.476, 10.255, 5.633], [6.598, 7.167, 0.951], [10.422, 3.496, 2.847], [9.066, 10.896, 7.284], [8.46, 10.526, 3.577], [4.42, 2.125, 5.174], [6.869, 8.082, 6.519], [0.017, 2.154, 9.346], [4.871, 1.05, 7.525], [3.107, 2.193, 2.23], [3.829, 1.108, 0.178], [6.937, 7.162, 3.77], [1.104, 3.109, 4.957], [3.149, 4.643, 4.377], [4.35, 6.486, 10.568], [8.563, 8.372, 8.574], [2.418, 4.297, 10.492]], "Si": [[3.534, 6.893, 6.842], [5.507, 7.671, 10.697], [1.045, 6.08, 7.75], [7.789, 4.696, 7.256], [4.275, 5.759, 4.176], [2.487, 1.051, 1.22], [7.22, 0.766, 9.856], [1.478, 9.161, 1.826], [7.203, 7.624, 8.05], [5.1, 0.833, 5.942], [8.857, 3.071, 2.62]], "Sn": [[10.261, 9.555, 3.512], [5.032, 2.642, 0.909], [10.252, 5.421, 1.733], [3.862, 4.941, 9.263], [8.75, 6.997, 4.689], [10.151, 9.056, 7.46], [9.281, 1.874, 8.21]]}}, "structure_relaxed_by_dft": {"cubic_cell_side_angstrom": 10.869, "positions_angstrom": {"Ga": [[7.328, 8.422, 2.233], [0.726, 3.873, 9.698], [5.524, 2.705, 8.129], [10.191, 1.899, 0.251], [4.576, 10.436, 10.134], [0.663, 0.991, 5.832]], "In": [[10.098, 3.974, 5.124], [8.673, 0.656, 5.297], [2.822, 3.333, 6.077], [2.861, 10.373, 7.193], [6.217, 3.016, 4.609], [9.497, 8.736, 10.764], [5.667, 8.66, 4.846], [2.006, 8.418, 9.585], [6.314, 5.531, 2.232], [1.742, 3.477, 3.01], [7.124, 0.382, 2.147], [2.979, 6.053, 1.215]], "O": [[9.102, 7.955, 2.852], [8.861, 3.825, 8.043], [7.204, 1.874, 8.64], [6.487, 1.332, 0.313], [10.732, 0.449, 4.289], [10.752, 7.063, 7.286], [2.226, 1.388, 6.624], [1.992, 7.958, 0.799], [7.377, 5.992, 8.084], [5.275, 3.532, 9.868], [9.559, 8.657, 5.411], [0.654, 4.486, 7.943], [8.176, 4.487, 2.069], [1.894, 6.44, 9.058], [4.26, 6.975, 5.326], [7.876, 9.604, 0.881], [6.509, 3.729, 6.781], [10.077, 5.745, 3.875], [6.017, 9.553, 2.998], [2.195, 5.943, 6.527], [8.496, 5.244, 5.847], [8.86, 1.793, 1.626], [2.517, 10.387, 1.711], [0.085, 9.162, 9.321], [6.238, 10.444, 9.378], [2.989, 10.186, 9.261], [6.624, 0.981, 5.444], [8.33, 2.773, 4.167], [9.99, 2.134, 6.284], [1.219, 8.686, 3.356], [3.788, 3.525, 7.823], [8.862, 0.712, 10.03], [4.72, 8.957, 0.326], [9.894, 6.764, 0.379], [4.678, 4.485, 1.485], [10.831, 9.683, 1.413], [3.076, 8.305, 7.376], [4.532, 6.096, 7.779], [10.362, 3.905, 0.232], [5.686, 4.956, 4.197], [1.017, 1.563, 0.917], [6.113, 2.23, 2.613], [1.341, 5.274, 2.096], [0.798, 10.116, 6.691], [4.22, 6.643, 2.814], [6.095, 7.849, 9.203], [4.449, 10.223, 5.627], [6.584, 7.14, 0.934], [10.393, 3.478, 2.838], [9.038, 10.857, 7.277], [8.426, 10.479, 3.571], [4.409, 2.126, 5.179], [6.863, 8.055, 6.49], [0.031, 2.125, 9.324], [4.86, 1.038, 7.532], [3.139, 2.181, 2.229], [3.81, 1.126, 0.15], [6.919, 7.139, 3.756], [1.097, 3.067, 4.937], [3.122, 4.631, 4.354], [4.324, 6.482, 10.531], [8.543, 8.362, 8.561], [2.414, 4.263, 10.471]], "Si": [[3.52, 6.879, 6.821], [5.489, 7.659, 10.666], [1.029, 6.045, 7.711], [7.777, 4.69, 7.253], [4.246, 5.757, 4.163], [2.495, 1.049, 1.214], [7.211, 0.748, 9.838], [1.48, 9.132, 1.818], [7.185, 7.612, 8.032], [5.083, 0.826, 5.944], [8.828, 3.06, 2.621]], "Sn": [[10.237, 9.527, 3.495], [5.01, 2.645, 0.915], [10.219, 5.419, 1.721], [3.849, 4.93, 9.243], [8.725, 6.979, 4.683], [10.134, 9.034, 7.434], [9.266, 1.857, 8.19]]}}, "run_times": ["melt and quench on the learned potential PET-MAD-S 1.6 (with VASP's single points, to correct its pressure), 6 runs (99 to 104 atoms): 3,013 to 6,318 s each on 16 vCPUs (AMD EPYC, Intel Xeon).", "r²SCAN+rVV10 relaxation in VASP, 6 runs (99 to 104 atoms): 968 to 8,436 s each on 16 vCPUs (AMD EPYC, Intel Xeon).", "r²SCAN response to a field in VASP, 4 runs (99 to 104 atoms): 2,046 to 2,713 s each on 16 vCPUs (AMD EPYC).", "r²SCAN+rVV10 force constants in VASP, 4 runs (99 to 104 atoms): 1,353 to 2,428 s each on 16 vCPUs (AMD EPYC, Intel Xeon).", "r²SCAN+rVV10 elastic constants in VASP, 6 runs (99 to 104 atoms): 2,534 to 3,708 s each on 16 vCPUs (AMD EPYC).", "HSE06 levels in VASP, 4 runs (99 to 104 atoms): 257 to 368 s each on 16 vCPUs (AMD EPYC, Intel Xeon).", "r²SCAN optical spectrum in VASP, 4 runs (99 to 104 atoms): 1,806 to 2,515 s each on 16 vCPUs (AMD EPYC, Intel Xeon)."]}